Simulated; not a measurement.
{"formula": "CuAu5Al", "space_group": "Cmcm", "property": "optical response and colour of a metal", "method": {"name": "r²SCAN", "program": "dft", "known_error": "In our tests on 21 metals, its reflectance near 633 nm missed the measured one by 4 percentage points in the median, but by 19 to 28 in copper, TiN and AuAl₂, and in an earlier test by 38 in VN."}, "notes": ["The spectrum is that of independent particles, without local fields or spin–orbit coupling. The free electrons' damping isn't calculated, but taken as 0.1 eV. The transitions between bands are smeared by 0.1 eV, and their lifetimes, which would smooth peaks and dips, are left out.", "A reflectance is a flat surface's at normal incidence, and the colour is that of its mirror reflection in daylight. They and ε are means over polarisations. The film is free-standing and has that mean ε, and the sunlight is AM1.5G. The sphere is far smaller than the wavelength, and a value for a range is a mean over photon energy.", "r²SCAN puts the filled d bands of Au too high, so any transitions from them begin too low, in a true metal by some tenths of an eV.", "The lowest plasmon is taken as the first energy at which ε₁ rises through zero with an ε₂ under 2, or under 5 if that zero is sharp."], "structure": {"cell": {"a": 7.231, "b": 6.208, "c": 10.543}, "sites": [["Cu", "4c", 0, 0.3606, 0.25], ["Au", "4c", 0, 0.9475, 0.25], ["Au", "16h", 0.1984, 0.3634, 0.6106], ["Al", "4a", 0, 0, 0]], "relaxed_in": "r²SCAN", "starting_structure": "a calculated one from the Alexandria database"}, "values": {"unscreened_plasma_energy_of_free_electrons_eV": 5.4, "least_unscreened_plasma_energy_over_polarisations_eV": 4.91, "polarisation_of_plasmon_and_onset": "along a", "lowest_plasmon_eV": null, "interband_onset_eV": null, "reflectance_percent": {"450 nm": 57, "550 nm": 62, "633 nm": 67, "650 nm": 68}, "permittivity_at_633_nm": {"ε1": -11, "ε2": 16}, "interband_ε2": {"0.5 eV": 84, "0.75 eV": 62, "1 eV": 53, "1.25 eV": 35, "1.5 eV": 21, "2 eV": 15, "3 eV": 9.2, "5 eV": 4.8}, "plasmonic_quality_−ε1/ε2_at_633_nm": 0.69, "colour_CIELAB": {"L*": 83, "a*": 1, "b*": 5, "C*": 5}, "sunlight_absorbed_by_an_opaque_piece_percent": 30, "daylight_through_a_10_nm_film_percent": 28, "width_of_hyperbolic_range_eV": 0.0, "absorption_of_a_small_sphere_in_water_um2_per_um3": {"400 to 700 nm": 20, "700 to 1350 nm": 3.5}, "mean_interband_ε2_from_800_to_2500_nm": 49}, "ground_state": {"method": "r²SCAN", "program": "dft", "energy_above_hull_meV_per_atom": 57, "magnetic_order": "none"}, "notes_on_the_results": {"notes": ["The free electrons' plasma energy is 5.40 eV (5.8 along a, 4.9 along b and 5.4 along c). The plasmon is given for light polarised along a, where the crystal conducts best. That polarisation's ε₁ first rises through zero at 6.29 eV, but with an ε₂ of 4.3 that is too damped to count as a plasmon. With such a loss a zero counts only if its width is under a fifth of its energy, and this one's width is more than that energy. That polarisation has no plasmon up to 22 eV.", "For light polarised along a, the ε₂ of the transitions between bands is already over 1 at 0.3 eV, the lowest energy that is looked at, so no onset is given.", "At 633 nm, depending on the polarisation, it reflects 63% along a, 65% along b and 73% along c, a contrast of 10 points.", "The absorption of a small sphere of it in water has no strong, clear peak between 0.5 and 5 eV, but rises to 86 μm² per μm³ by 5 eV. The sphere's plasmon needs ε₁ near −3.5 and a small ε₂.", "From 5.65 eV to 6.40 eV, ε₁ is negative for one polarisation and positive for another. But to count as hyperbolic it has to be larger in size than ε₂ in both, and no such range is 0.05 eV wide. Within that stretch it comes nearest at 5.96 eV, where ε is −0.23 + 4.7i along a, −0.44 + 4.2i along b and 0.25 + 4.3i along c."]}, "run_times": {"this_property": ["r²SCAN single point with independent-particle optics (14 atoms, 288 k-points, 144-point k-mesh for the optics, 191 bands, k·p interpolation between the k-points): 2.2 min on 4 vCPUs (AMD EPYC)."]}}